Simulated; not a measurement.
{"series": "Al in place of Zn at the dislocations of ZnSe", "what_changes": "the dislocation", "about": "These values are gathered from the members' own records, and the series may have further members that aren't given here. A pair of members is compared in the methods that have both. The methods disagree on it if two put it in opposite orders, each by more than any stated margin, and it's otherwise too close to tell if one is within that margin. Signs are counted likewise. A percentage is null where the mean size is within the margin. Agreement between methods doesn't show that they're right.", "quantities": [{"quantity": "the binding energy at the best place found, with the Fermi level at mid-gap unless a note says otherwise, in eV (positive for attraction)", "methods_and_checks": ["Plane-wave PAW DFT, on periodic arrays of dislocations 1 to 4 nm apart. r²SCAN relaxed the structures, and the other methods are single points. This kind of calculation missed its small check against measurements. In Si, r²SCAN binds neutral O 44% and neutral B 90% more strongly than measured, and neutral Au 53% more weakly, though measurements average over sites. A weaker check of sites, mostly against images of nitride alloys, passed with 9 of 10: in eight cases in GaN, AlN and diamond (four from one experiment) r²SCAN puts the solute on the observed side of the core, as its size alone would, and in GaN it picks the dislocation that gathers more Al, but not the one that gathers more Mg. Binding energies in other hosts, and the charge levels, are unchecked."], "members": [{"member": "30° Shockley partial (Se core)", "note": "Its charge is +1 at the core and +1 in the perfect crystal. Its record lists doubts."}, {"member": "30° Shockley partial (Zn core)", "note": "Its charge is +1 at the core and +1 in the perfect crystal. Its record lists doubts."}, {"member": "perfect screw dislocation (glide set)", "note": "Its charge is +1 at the core and +1 in the perfect crystal. Its record lists doubts.", "r²SCAN": 0.26, "HSE06": 0.26, "dielectric-dependent r²SCAN hybrid": 0.27}]}]}